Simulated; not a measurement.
{"step": "Ta(NH2)Br2* → Ta(HBr)(NH)Br*", "face": "ε-TaN(10-11)", "about": "Part of a network of reactions for the thermal atomic layer deposition of TaN on itself. The slab was cut from the crystal at rev-vdW-DF2's lattice (a = 5.210, c = 2.913 Å), and is 9.2 Å thick, with its lowest 58% of atoms held and N outermost. In rev-vdW-DF2 it had the lowest surface energy of 12 endings with the film's own formula, of 4 low-index faces that aren't polar, each in its smallest cell. In rev-vdW-DF2's tests of this slab with Cl, CO and an adatom, a finer k-mesh than the energies' moved an energy of adsorption by up to 0.02 eV (0.7%), a wider cell (where the site was the same) by 0.006 eV (0.3%), and more held layers by 0.03 eV (1.1%), where the percentages are of those energies' mean size. Vibrations are taken on a rigid slab, so by the reduced mass the stretch of a bond to one of its N, other than H's, can be a quarter or more too low. The film is taken to be this form of the crystal, though it may grow in another, or be amorphous.", "method": "Plane-wave PAW DFT in our DFT code. rev-vdW-DF2 made the structures and vibrations, from starts that learned potentials proposed, and r²SCAN+rVV10, optB88-vdW and RPBE are single points on those structures. optB88-vdW is close kin to rev-vdW-DF2, so their agreement shows little, and RPBE has no dispersion, so it binds large fragments too weakly. A star marks what is adsorbed. Each fragment is alone in its cell on a clean face, where a film that grows is crowded and rough. Energies are electronic, with no zero-point energy unless they say so. The slab is Ta48N48, with its lowest 56 atoms held, in a cell of 1.12 nm² by 25 Å, with a dipole correction. Its k-mesh is 2×2 shifted for structures and 3×3 shifted for energies, which are extrapolated from a Gaussian smearing of 0.2 eV. Each energy had a search for lower electronic states. rev-vdW-DF2's also tested for a magnet, and the other methods have spin only where it found one. Wavenumbers are with the slab held still, so by the reduced mass the stretch of a bond to one of its atoms is too low, by up to about half where that atom is much the lighter. Reactants and products are each at their lowest found, and apart, from runs that aren't among those timed here. Atoms count as bonded within 1.22 times the sum of their covalent radii plus 0.1 Å, and hollows of different stacking aren't told apart.", "search": "The learned potential PET-MAD began 18 scans and 40 guesses with the bonds half made, and refined the lowest, which it also tried at 24 other places. Another learned potential climbed from 32 copies of the lowest tops. DFT tried 2 of the lowest paths, and a lower one may exist. Moves between sites and conformers are taken to be faster than the step. One calculator jumped between all these structures, which is the likely cause of any warning on its trajectory's energy.", "known_errors": ["Against 15 barriers of small molecules on Ru, Rh, Ir and NiAl, derived from measurements (three are those of functionals that match molecular beams, one of them RPBE), the mean absolute error was 0.41 eV (46% of the mean size) in rev-vdW-DF2, 0.50 (55%) in r²SCAN+rVV10, 0.35 (39%) in optB88-vdW and 0.16 (18%) in RPBE. On average rev-vdW-DF2 put the 7 from the gas 0.56 eV (77%) too low, the 5 splittings on the surface 0.29 eV (31%) too low and the 3 recombinations 0.28 eV (22%) too high. In rev-vdW-DF2, 29 differences between them of over 0.2 eV (0.87 on average) were 58% off, and 86% had the right sign. So rev-vdW-DF2 missed our pass mark (0.2 eV and 25%, with differences under 50% off and 85% right in sign). RPBE met it. Trends between faces are barely tested. No measured case had a halogen, a precursor or a large ligand, or was on Mo or a silicide.", "In all 26 whole reactions that were checked against tabulated enthalpies (of metal halides, carbonyls and RuO₄), all four methods put the way from the gaseous precursor to the film too far uphill, by a mean 1.6 to 1.9 eV a molecule (47% to 57% of the mean size). Their spread doesn't show this error, and how it's shared among the steps is unknown.", "A random 162 steps were searched again on PET-MAD alone, about three times as hard and from another seed. In rev-vdW-DF2 its top was over 0.1 eV lower (about 14% of a typical barrier) in 24, and that much higher in 11. Only 10 of the lower ones were converged saddles that lead to the products, and those were at most 0.5 eV lower.", "As a test of the program alone, VASP made r²SCAN+rVV10 single points on the same structures for 1099 steps of smaller fragments without spin. Its barriers differed from our DFT code's by a mean 0.004 eV (0.6% of their mean size), and by at most 0.03."], "outcome": "On the lowest proposed path DFT couldn't converge this step's saddle, so the barrier is only an estimate, which may be too high or too low. The top is no stationary point: DFT relaxed it with its reacting coordinates held where PET-MAD's path was highest, and with springs on any other bond within the adsorbate that was about to part. ", "reaction_energy_eV": {"rev-vdW-DF2": 1.54, "r²SCAN+rVV10": 1.67, "optB88-vdW": 1.57, "signs": "agree"}, "in_rev-vdW-DF2": {"apart": {"Ta(NH2)Br2*": "Ta to 1 N and 3 Ta; Br to 1 Ta; N to 1 Ta", "Ta(HBr)(NH)Br*": "Ta to 1 N and 4 Ta; Br to 1 Ta; N to 2 Ta"}, "at_the_top": {"bonds_to_the_slab_Å": {"Ta1–N(s)": [2.1, 2.12], "Ta1–Ta(s)": [2.76, 3.06, 3.21, 3.47], "Br2–Ta(s)": [2.72], "N4–Ta(s)": [2.04]}, "own_bonds_Å": {"Ta1–Br2": 2.84, "Ta1–Br3": 2.67, "Ta1–N4": 1.99, "Ta1–H5": 2.04, "Br3–H5": 1.48, "N4–H6": 1.02}, "bader_charge_e": -0.2, "bader_charges_e": {"Ta1": 1.77, "Br2": -0.62, "Br3": -0.28, "N4": -1.38, "H5": -0.08, "H6": 0.38}, "work_function_eV": {"clean": 4.28, "with_it": 4.03}, "d_band_centre_of_the_bonded_atoms_when_clean_eV": 0.92, "largest_move_of_a_slab_atom_Å": 0.23, "wavenumbers_cm-1": "594i 69i 27 68 90 96 120 124 146 182 190 538 581 600 766 782 1799 3395"}}, "notes": ["Another path has a saddle in rev-vdW-DF2, at +0.91 eV from this top.", "In rev-vdW-DF2, r²SCAN+rVV10 the top lies below the reactants or the products, so the barrier is only the rise to the higher of those."], "run_times": ["a search for a fragment's poses with the learned potential PET-MAD (102 atoms): 582 s on 16 vCPUs (Intel Xeon).", "a search for a step's saddles with the learned potential PET-MAD (102 atoms): 2,771 s on 16 vCPUs (AMD EPYC).", "rev-vdW-DF2 search for a saddle and its ends in our DFT code, with the learned potential PET-MAD choosing the steps (102 atoms): 3,355 s on 16 vCPUs (Intel Xeon).", "rev-vdW-DF2 relaxation of a slab in our DFT code (96 atoms): 72 s on 16 vCPUs (AMD EPYC).", "rev-vdW-DF2 single point on a slab in our DFT code, with a search for lower electronic states, 3 runs (96 to 102 atoms): 51 to 1,028 s each on 16 vCPUs (AMD EPYC, Intel Xeon).", "r²SCAN+rVV10 single point on a slab in our DFT code, with a search for lower electronic states, 2 runs (96 to 102 atoms): 514 to 578 s each on 16 vCPUs (AMD EPYC, Intel Xeon).", "optB88-vdW single point on a slab in our DFT code, with a search for lower electronic states, 2 runs (96 to 102 atoms): 78 to 288 s each on 16 vCPUs (AMD EPYC, Intel Xeon).", "RPBE single point on a slab in our DFT code, with a search for lower electronic states, 2 runs (96 to 102 atoms): 78 to 153 s each on 16 vCPUs (AMD EPYC, Intel Xeon).", "searches for saddles and their ends with a learned potential, and not DFT (102 atoms): 34 s on one shared H100.", "rev-vdW-DF2 force constants of an adsorbate by finite differences in our DFT code (102 atoms): 754 s on 16 vCPUs (AMD EPYC)."]}